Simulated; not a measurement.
{"formula": "Ti3NbN", "space_group": "C2/m", "property": "orbital make-up of the electronic states", "method": {"name": "r²SCAN, with Löwdin's projections of the states", "program": "our DFT code", "known_error": "In our tests on 61 crystals, our DFT code and VASP agreed within 0.05 eV on a centre and 1 point on a share nine times in ten, but another choice of orbitals often changes a share by 10 to 60% of itself, and typically moves a centre by 0.1 eV, or by 0.3 for an early metal's d and 0.7 for a metal's p."}, "notes": ["Our DFT code projects the states on free atoms' orbitals, made orthogonal by Löwdin's method, and our own script averages over energy, so counts and shares are approximate.", "A shell's centre is the mean energy of the middle 80% of its filled states, over all its element's atoms, and its marks are the means around their 10% and 90% points. Its count includes its share of the bonds, so a formally empty shell has one too.", "What a shell has below the lowest energy that is counted, as in the 2s bands of N, O and F, is left out, so its count can be short.", "Energies are from the Fermi level, and states are counted down to −12 eV. A shell may have gaps between its marks, so its centre is a mean and needn't be a level. Weight in a distant band can pull a mark far out, and the centre too.", "Densities of states are of both spins, and are converged to about 5%, except beside narrow peaks and in dips. Those at the Fermi level are averaged over about 0.1 eV, so beside a steep edge they take in its tail.", "The rest of the states lies in shells that aren't named, such as most elements' outer s, or in no orbital, as between the atoms. Most metals' empty p shells aren't projected on, so their neighbours' counts and shares take in part of that weight."], "values": {"filled_shells": {"Ti 3d": {"electrons_per_atom": 2.7, "centre_eV": -1.65, "lower_mark_eV": -5.1, "upper_mark_eV": -0.3}, "Nb 4d": {"electrons_per_atom": 4.5, "centre_eV": -1.48, "lower_mark_eV": -2.6, "upper_mark_eV": -0.4}, "N 2p": {"electrons_per_atom": 4.2, "centre_eV": -5.18, "lower_mark_eV": -6.1, "upper_mark_eV": -3.6}}, "states_at_the_fermi_level_per_eV_per_atom": 0.96, "mean_states_per_eV_per_atom_in_ranges_from_the_fermi_level": {"−1.5 to 0 eV": 1.06, "−0.3 to 0 eV": 0.94, "0 to 0.3 eV": 0.89, "0 to 1.5 eV": 0.73}, "shares_at_the_fermi_level_percent": {"Ti 3d": 66, "Nb 4d": 22, "N 2p": 1, "the rest": 11}, "states_at_the_fermi_level_per_eV_per_atom_of_its_element": {"Ti 3d": 1.05, "Nb 4d": 1.04, "N 2p": 0.057}}, "structure": {"cell": {"a": 9.836, "b": 4.307, "c": 7.313, "beta": 111.03}, "sites": [["Ti", "4i", 0.0963, 0, 0.1975], ["Ti", "4i", 0.1409, 0, 0.6605], ["Ti", "4i", 0.3544, 0, 0.0629], ["Nb", "4i", 0.3831, 0, 0.553], ["N", "4i", 0.1292, 0, 0.9374]], "relaxed_in": "r²SCAN", "starting_structure": "a calculated one from the Alexandria database"}, "ground_state": {"method": "r²SCAN", "program": "our DFT code", "energy_above_hull_meV_per_atom": 73, "magnetic_order": "none"}, "notes_on_the_results": {"notes": ["Within 1.5 eV of the Fermi level the density of states, per eV and atom and averaged over about 0.1 eV, is highest (1.19) at −0.85 eV. It stays above half of that from −2.73 to +0.68 eV, which reaches beyond those 1.5 eV. Within 1.5 eV of the Fermi level it is lowest (0.57) at +0.80 eV."]}, "run_times": {"this_property": ["Our DFT code, r²SCAN single point with density of states, 2 runs (10 atoms, 2,890-point k-mesh for the density of states, spin-polarised): 63 s (405 k-points) and 1.9 min (1,568 k-points) on 16 vCPUs (AMD EPYC)."]}}